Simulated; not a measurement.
{"material": "amorphous Ti₄₃Nb₂₉Si₂₈ oxide", "nominal_atomic_percent": {"Nb": 9.22, "O": 68.2, "Si": 8.9, "Ti": 13.67}, "how_its_cells_were_made": "The learned potential PET-MAD-S 1.6 cooled 6 melts of about 101 atoms (starting temperature 3800 to 4200 K) at 84 to 93 K/ps, with its pressure corrected to DFT's, to 45% of their starting temperature, and then to 300 K in a few ps. VASP, in r²SCAN+rVV10 without spin, then relaxed each glass's atoms and volume at 0 K. Springs kept the hot anions from pairing. So fast a quench leaves more disorder than a real glass has, and the composition may really crystallise or unmix.", "cell": "Number 3 of 6. One cell's values scatter about the glass's.", "atoms_in_the_cell": {"Nb": 10, "O": 69, "Si": 9, "Ti": 13}, "structure": {"method": "A learned potential's quench, last relaxed in r²SCAN+rVV10 by our DFT code.", "cubic_cell_side_angstrom": 10.802, "positions_angstrom": {"Nb": [[4.29, 1.04, 3.7], [1.58, 9.69, 4.81], [9.43, 8.94, 9.14], [2.66, 3.82, 8.7], [0.38, 7.23, 1.02], [5.6, 4.71, 2.8], [8.03, 1.67, 9.82], [9.83, 7.35, 4.75], [8.03, 0.07, 7.12], [9.52, 2.58, 5.72]], "O": [[0.09, 10.31, 9.07], [2.51, 0.52, 5.21], [3.24, 0.01, 0.21], [2.63, 3.36, 6.37], [2.27, 6.57, 2.11], [3.46, 10.47, 2.87], [9.16, 1.7, 7.84], [10.51, 10.46, 1.13], [4.16, 8.83, 6.39], [9.33, 5.41, 9.17], [10.42, 7.94, 2.8], [7.63, 3.5, 9.73], [8.93, 6.6, 6.49], [4.25, 1.86, 1.7], [4.33, 2.9, 8.3], [2.58, 7.43, 7.91], [1.63, 2.15, 8.85], [9.28, 9.57, 7.15], [1.36, 9.39, 6.7], [4.38, 0.27, 7.9], [7.96, 7.83, 8.49], [1.39, 4.09, 2.38], [8.34, 3.15, 4.36], [7.07, 5.42, 7.91], [6.66, 8.31, 0.42], [7.98, 1.4, 0.83], [4.99, 0.4, 5.35], [8.1, 7.98, 4.47], [10.28, 5.65, 1.5], [9.52, 3.12, 1.93], [6.89, 5.88, 10.46], [5.75, 10.53, 1.24], [4.57, 6.79, 0.57], [3.99, 4.53, 1.77], [3.62, 5.32, 9.38], [2.3, 5.46, 4.53], [2.95, 2.49, 3.76], [8.21, 10.51, 9.31], [6.25, 1.31, 3.35], [0.38, 1.5, 6.46], [1.28, 1.63, 1.34], [1.63, 8.79, 1.04], [9.82, 8.1, 10.78], [0.96, 10.51, 3.2], [9.96, 5.64, 4.11], [5.41, 1.38, 10.15], [2.47, 3.71, 10.72], [4.19, 5.6, 6.69], [9.7, 4.11, 6.75], [9.34, 0.91, 2.98], [5.33, 7.56, 8.96], [0.55, 6.94, 6.12], [5.88, 8.71, 3.07], [10.79, 7.63, 8.39], [6.49, 9.84, 6.89], [2.42, 8.12, 4.23], [6.28, 7.2, 6.23], [1.17, 4.86, 8.08], [9.97, 1.82, 10.14], [1.49, 6.38, 10.57], [8.14, 9.55, 2.16], [6.77, 3.55, 2.05], [6.71, 1.52, 8.09], [4.48, 6.44, 3.86], [5.14, 3.87, 4.4], [10.44, 9.31, 4.78], [8.44, 0.91, 5.54], [6.88, 6.06, 3.18], [0.18, 2.96, 4.47]], "Si": [[5.14, 1.54, 8.55], [7.74, 5.07, 9.35], [4.93, 10.22, 6.63], [5.86, 7.15, 10.46], [7.5, 6.84, 7.25], [6.62, 9.27, 1.72], [4.64, 0.69, 0.61], [1.17, 7.91, 7.3], [2.87, 6.68, 3.59]], "Ti": [[0.16, 1.2, 8.46], [7.77, 2.11, 2.86], [6.33, 7.42, 4.24], [4.32, 7.29, 7.46], [9.82, 9.87, 2.81], [3.66, 4.6, 5.36], [2.57, 3.02, 1.64], [10.2, 1.49, 1.22], [3.11, 5.69, 0.36], [1.88, 10.45, 1.45], [10.35, 5.59, 7.67], [10.46, 4.4, 2.79], [1.69, 2.21, 5.29]]}}, "density": {"method": "The volume that VASP's r²SCAN+rVV10 gave after the learned potential's quench.", "known_error": "It was 4% from the measured density (root mean square) in 45 oxide glasses and dense films.", "g_per_cm3": 3.83}, "thermal_conductivity": {"method": "Calculated by the harmonic theory of Allen and Feldman, in r²SCAN+rVV10 without spin, by our plane-wave PAW DFT code. That relaxed the cell's atoms again at its volume, to 0.003 eV/Å, and found its force constants by perturbation theory, at 500 eV and Γ. They were interpolated to 4×4×4 wavevectors, with the long-ranged forces of the Born charges. A mode's diffusivity sums its couplings to the others by the heat flux, and we gave that sum's delta function a Gaussian's standard deviation of 1.2 meV, which is four spacings of the lower half of the modes. The modes have Bose–Einstein statistics, and the structure is frozen at every temperature. Anharmonicity, the long free paths of sound waves, any electrons' heat and a film's interfaces are left out.", "known_error": "It usually reads low, and it failed its check on films. For about 55 bulk oxide glasses at room temperature, it gave a median 0.8 of the measured value, and 0.65 to 1.1 for eight in ten. About a quarter of those were measured as diffusivities, which we multiplied by our own heat capacities. For 19 oxide and nitride films the median was 0.8 too, but that range was 0.5 to 1.6, and it predicted the changes between one laboratory's films no better than assuming none. In–Zn and In–Ga–Zn oxides read 0.45 to 0.75, and no oxide of Hf or Zr could be checked. Other temperatures are nearly unchecked, and the cold values can be much lower still, as Si₃N₄'s was at 100 K.", "at_300_k_w_per_m_k": 0.926, "along_x_y_and_z_at_300_k_w_per_m_k": [0.968, 0.977, 0.833], "by_temperature_w_per_m_k": {"100 K": 0.44, "150 K": 0.624, "200 K": 0.757, "250 K": 0.854, "300 K": 0.926, "400 K": 1.02, "500 K": 1.08, "600 K": 1.12}}, "dielectric_response": {"method": "Perturbation theory in r²SCAN+rVV10 by our DFT code, on a shifted 2×2×2 mesh, with the ions' part from the harmonic modes at Γ. One soft mode can dominate that part in a cell.", "known_error": "These weren't themselves checked against measurements. In 356 oxide cells both constants were a median 2% above those of a method in VASP, whose static constant erred by about 25% against measured oxides. That one was 1.6 to 1.8 times too high for five of nine films with much La or Zr, and only 0.4 to 0.6 of the four highest measured constants, those of Nb₂O₅, SrTa₂O₆, LaLuO₃ and a bismuth borate.", "electronic_dielectric_constant": 4.37, "static_dielectric_constant": 21.1, "mean_born_charges_e": {"Nb": 6.11, "O": -2.35, "Si": 3.99, "Ti": 5.03}}, "run_times": ["r²SCAN+rVV10 relaxation, perturbation theory with a field and Allen–Feldman sums in our DFT code (101 atoms): 510 s on 16 vCPUs (AMD EPYC)."]}